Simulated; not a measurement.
{"formula": "NaLi4Cl5", "space_group": "C2/m", "property": "band gap", "method": {"name": "HSE06, without phonons or spin–orbit coupling, but for the values that name the coupling", "program": "dft"}, "structure": {"cell": {"a": 12.245, "b": 3.68, "c": 9.086, "beta": 119.41}, "sites": [["Na", "2a", 0, 0, 0], ["Li", "4i", 0.1966, 0, 0.7929], ["Li", "4i", 0.4001, 0, 0.596], ["Cl", "2c", 0, 0, 0.5], ["Cl", "4i", 0.2051, 0, 0.3098], ["Cl", "4i", 0.3943, 0, 0.1108]], "relaxed_in": "r²SCAN", "starting_structure": "a calculated one from the Alexandria database"}, "values": {"band_gap_eV": 7.38, "gap_type": "direct", "valence_top_at": "Γ", "conduction_bottom_at": "Γ", "least_direct_gap_eV": 7.38, "band_gap_with_spin_orbit_eV": 7.35}, "ground_state": {"method": "r²SCAN", "program": "dft", "energy_above_hull_meV_per_atom": 12, "band_gap_eV": 6.85, "magnetic_order": "none"}, "notes_on_the_results": {"notes": ["The gap with spin–orbit coupling is HSE06's, less the 0.03 eV that the coupling takes from the gap in r²SCAN on this structure."], "on_the_method": {"known_error": "In our tests on 19 halides to which it gave over 6 eV, HSE06 was 2 eV narrower than the measured gap on average."}}, "run_times": {"this_property": ["HSE06 single point with band energies (10 atoms, 30 k-points, bands at 5 k-points): 7 s on 16 vCPUs (Intel Xeon).", "r²SCAN+SOC single point with band energies (10 atoms, 54 k-points, with a search for the band edges over many further k-points): 10 s on 16 vCPUs (Intel Xeon).", "Together these used 4.5 vCPU-minutes.", "Of these, the runs added for a study of the band edges with spin–orbit coupling (methods run: r²SCAN+SOC) used 2.7 vCPU-minutes.", "A calculation may also rest on runs that weren't added for it."]}}